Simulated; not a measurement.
{"formula": "TiCoSb", "space_group": "F-43m", "property": "Pockels effect", "method": {"name": "r²SCAN perturbation theory for χ⁽²⁾, the Raman tensors, the Born charges and the vibrations at Γ, in a clamped cell at 0 K and at low optical frequency", "program": "The DFT code, with our own scripts for combining those by Veithen, Gonze and Ghosez's formula", "known_error": "In our tests on three crystals whose gaps in r²SCAN are under 1.5 eV, CdSe's r was 0.9 times the measured one, GaAs's 1.4 times, and CuCl's had the wrong sign."}, "notes": ["r is in Voigt's notation, with x, y and z along a, b and c. Symmetry gives the entries that aren't listed, and all change sign in the inverted crystal.", "Each largest value is over all polarisations of the light and directions of the field. The field's sense, which isn't given, is the one that makes r positive, and its parts' signs follow that.", "A field E changes the refractive index n by −n³rE/2.", "A direction in square brackets is a lattice vector's.", "The values leave out spin–orbit coupling.", "The remaining notes are on the crystal's structure and ground state.", "The gap in r²SCAN is typically 20 to 30% too narrow, by our tests."], "structure": {"cell": {"a": 5.853}, "sites": [["Ti", "4a", 0, 0, 0], ["Co", "4c", 0.25, 0.25, 0.25], ["Sb", "4b", 0.5, 0.5, 0.5]], "relaxed_in": "r²SCAN", "starting_structure": "a calculated one from the Materials Project"}, "values": {"largest_r_pm_per_V": 1.51, "largest_n3r_pm_per_V": 120, "largest_n3r_over_the_permittivity_along_the_field_pm_per_V": 4.07, "of_the_largest_r": {"light_polarised": "along [111]", "field": "along [111]", "electrons_part_pm_per_V": 0.32, "ions_part_pm_per_V": 1.19, "clamped_permittivity_along_the_field": 29.4, "vibrations_that_give_most": [{"frequency_cm-1": 261, "part_pm_per_V": 1.33, "kinetic_energy": "56% on Co and 43% on Ti"}]}, "r_pm_per_V": {"r41": -1.31}, "electrons_parts_pm_per_V": {"r41": -0.28}, "ions_parts_pm_per_V": {"r41": -1.03}, "refractive_index": 4.294}, "ground_state": {"method": "r²SCAN", "program": "dft", "energy_above_hull_meV_per_atom": 0, "magnetic_order": "none"}, "notes_on_the_results": {"notes": ["The electrons' response keeps r²SCAN's own gap, which is about 1.2 eV on its k-mesh, though a mesh can miss the band edges. The cell is clamped, as above its acoustic resonances, so the part that a piezoelectric strain adds is left out.", "The product n³r is largest for about the same light and field as r.", "The ratio of n³r to the clamped permittivity along the field is largest for about the same light and field as r."]}, "run_times": {"this_property": ["r²SCAN DFPT Raman tensors and χ⁽²⁾ with their ground state (3 atoms, 6×6×6 k-mesh, 6×6×6 k-mesh for the density and further k-points of its own for the field's response): 9 s on 16 vCPUs (AMD EPYC).", "r²SCAN DFPT Γ-point phonons, permittivity and Born charges with their ground state (3 atoms, 7×7×7 k-mesh, 7×7×7 k-mesh for the density and further k-points of its own for the field's response): 8 s on 4 vCPUs (AMD EPYC).", "Together these used 2.9 vCPU-minutes."]}}